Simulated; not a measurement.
{"formula": "In3Sn", "space_group": "P4/mmm", "property": "surface energy and work function", "of": {"face": "(1 0 0)", "terminations": ["2 In, with InSn at 2.44 Å beneath it as cut", "InSn, with 2 In at 2.44 Å beneath it as cut"]}, "method": {"name": "r²SCAN on a slab", "program": "dft", "known_error": "In our r²SCAN tests, work functions were 0.2 eV too low on average and up to 0.7 (37 faces of 16 crystals), and five elements' mean surface energies within 21% of measurement; compounds' are untested."}, "notes": ["The surface stress is rough: in our test on one face of a metal, it went from 0.8 to 1.9 N/m with the mesh and the thickness.", "The cut breaks 18.4 In–In (3.30 to 3.45 Å) and 18.4 In–Sn (3.30 to 3.45 Å) bonds per nm², for the two new faces together.", "The slab's two sides differ, so its energy and stress are their means, and any pair of numbers is in the order of the terminations.", "The slab is bare and stoichiometric. A learned potential (PET-OMat) chose its cut and starting positions, from which r²SCAN relaxed it, with its middle held. A reconstruction may have been missed, and no other thickness was tried.", "The values leave out spin–orbit coupling.", "The remaining notes are on the crystal's structure and ground state.", "r²SCAN puts grey tin, the reference for Sn, about 0.1 eV per atom too far below white tin, the metal (against the real difference in Mehl et al., arXiv:2010.07168). So a metal's formation energy can be about 0.1 eV too high for each Sn atom, as our fit to measured intermetallics also finds, with a wide scatter. That changes its energy above the hull only where elemental Sn is a competing phase."], "caution": "Some of these results are doubtful; see the notes after them.", "structure": {"cell": {"a": 4.88, "c": 4.458}, "sites": [["In", "1a", 0, 0, 0], ["In", "2e", 0, 0.5, 0.5], ["Sn", "1c", 0.5, 0.5, 0]], "relaxed_in": "r²SCAN", "starting_structure": "a calculated one from the Alexandria database", "slab": {"atoms": 12, "thickness_A": 14.6, "surface_cell": {"a": 4.46, "b": 4.88, "gamma": 90.0}}}, "values": {"mean_surface_energy_J_per_m2": 0.37, "work_function_eV": [4.05, 4.03], "mean_tensile_surface_stress_averaged_over_directions_N_per_m": 1.1, "outer_atoms_move_out_from_slab_middle_A": [{"In": -0.01}, {"In": 0.09, "Sn": -0.21}]}, "ground_state": {"method": "r²SCAN", "program": "dft", "energy_above_hull_meV_per_atom": 73, "magnetic_order": "none"}, "notes_on_the_results": {"notes": ["The atoms of so soft a crystal can stay where the learned potential left them, with forces under the limit, so the outer atoms' moves are unsure.", "The remaining notes are on the crystal's structure and ground state.", "The crystal's relaxation began in space group Pmmm with 4 atoms in the primitive cell, and ended within 0.03 Å of the higher symmetry of space group P4/mmm."]}, "run_times": {"this_property": ["The learned potential PET-OMat, first guess at the structure, which DFT may not use (4 atoms): 7 s on 4 vCPUs (AMD EPYC).", "The learned potential PET-OMat, screening and relaxations of candidate slabs, 3 runs (at most 112 atoms): from 31 s (1 face) to 2.8 min (13 faces) on 16 vCPUs (AMD EPYC), summing to 3.9 min.", "r²SCAN relaxation in a fixed cell, 5 runs (cell with vacuum): from 15 s (12 atoms, 64 k-points, 4 steps) to 2.9 min (24 atoms, 32 k-points, 12 steps) on 16 vCPUs, summing to 7.7 min.", "r²SCAN single point, 6 runs: from 10 s (8 atoms, 1,092 k-points) to 46 s (24 atoms, 72 k-points, cell with vacuum) on 16 vCPUs, summing to 2.4 min.", "r²SCAN single point, 4 runs: from 18 s (4 atoms, 2,160 k-points) to 50 s (12 atoms, 144 k-points, cell with vacuum) on 4 vCPUs (Intel Xeon), summing to 2.2 min.", "Together these used 3.9 vCPU-hours.", "These runs were for 5 cuts of its faces together."]}}